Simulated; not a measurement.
{"formula": "Cu2Sb", "space_group": "P4/nmm", "property": "relaxed structure and ground state", "method": {"name": "MS2", "program": "VASP 6.6.1", "in_general": "The crystal is relaxed with density functional theory in VASP, a plane-wave PAW code, using MS2, a meta-GGA functional, with spin. DFT starts from a learned potential's guess (PET-MAD or PET-OMat) where that lies near the starting structure, and from the starting structure too where the guess goes far. A few collinear magnetic orders are tried wherever a moment survives, and the relaxation keeps the starting symmetry unless such an order lowers it. All this is at 0 K, for perfectly ordered crystals, without zero-point energy, spin–orbit coupling, a Hubbard U or long-range dispersion forces. VASP gives the energies, forces and stresses, and our own optimiser moves the atoms and the cell, with the stress corrected for the finite cutoff. In our tests, runs on one structure settled in states up to 0.17 eV per atom apart, and volumes were up to 8% too small."}, "caution": "Some of these results are doubtful; see the notes after them.", "values": {"volume_Å3_per_atom": 15.69, "density_g_per_cm3": 8.78, "formation_energy_eV_per_atom": -0.02, "band_gap_eV": 0.0, "magnetic_order": "none"}, "structure": {"origin_choice": 2, "cell": {"a": 3.949, "c": 6.037}, "sites": [["Cu", "2a", 0.75, 0.25, 0], ["Cu", "2c", 0.25, 0.25, 0.2651], ["Sb", "2c", 0.25, 0.25, 0.6978]], "relaxed_in": "MS2", "starting_structure": "a measured one from the Crystallography Open Database", "before_relaxation": {"space_group": "P4/nmm", "origin_choice": 2, "cell": {"a": 4.001, "c": 6.104}, "sites": [["Cu", "2a", 0.75, 0.25, 0], ["Cu", "2c", 0.25, 0.25, 0.27], ["Sb", "2c", 0.25, 0.25, 0.7]]}}, "measured": ["Measured at an unlisted temperature: a = 4.001 Å and c = 6.104 Å (Zeitschrift für Kristallographie 171, 23, 1985; COD 9008317). The relaxed volume is 3.6% smaller. In the measured cell, the relaxed fractional coordinates put every atom within 0.03 Å of its measured place."], "notes_on_the_results": {"notes": ["Relaxed Cu₂Sb: space group P4/nmm, 6 atoms in the primitive cell, 15.69 Å³ per atom, 8.78 g/cm³", "Neighbours: Cu1 has 8 Cu (4 at 2.54 and 4 at 2.79 Å) and 4 Sb at 2.69 Å [cuboctahedron]. Cu2 has 4 Cu at 2.54 Å and 5 Sb (1 at 2.61 and 4 at 2.80 Å). Sb has 9 Cu (1 at 2.61, 4 at 2.69 and 4 at 2.80 Å). The shortest Sb–Sb distance is 3.67 Å.", "Formation energy: −0.020 eV per atom, from fcc Cu (space group Fm-3m) and rhombohedral Sb (space group R-3m).", "Magnetism: no moments. No lower state came from starting with parallel spins.", "Band gap (MS2): none, so it is a metal. The density of states at the Fermi level, averaged over about 0.1 eV, is 0.27 per eV per atom.", "With the PAW file Sb_sv_GW, MS2's forces can be rough on this run's grid, so the atoms' positions and the cell may be slightly off."], "on_the_method": {"caveats": ["With the PAW file Sb_sv_GW, MS2's forces can be rough on this run's grid, so the atoms' positions and the cell may be slightly off."]}}, "run_times": {"this_calculation": ["VASP, MS2 single point, 4 runs (6 atoms): from 2.5 min (75 k-points, spin-polarised, light settings) to 7.1 min (490 k-points) on 4 vCPUs, summing to 18 min.", "The learned potential PET-OMat, finite-difference Hessian to precondition DFT's relaxation, 2 runs (6 atoms): 12 to 14 s each on 4 vCPUs (AMD EPYC).", "VASP, MS2 relaxation, 2 runs (6 atoms): 3.6 min (490 k-points, 3 steps) and 4.0 min (192 k-points, 4 steps) on 16 vCPUs (AMD EPYC).", "VASP, MS2 single point with band energies (6 atoms, 490 k-points, bands at 144 k-points): 4.7 min on 16 vCPUs (AMD EPYC).", "Together these used 4.5 vCPU-hours."]}}